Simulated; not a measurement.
{"formula": "RbPbGaF6", "space_group": "P312", "property": "refractive index and optical absorption", "method": {"name": "r²SCAN with spin–orbit coupling, by independent particles, with the shift that would give HSE06's gap without the coupling, and without excitons, local fields or phonons", "program": "dft", "known_error": "In our tests it missed 15 measured gaps of compounds of Tl, Pb or Bi by 0.4 eV on average, mostly too low, and eight refractive indices were 4% too high."}, "notes": ["Each transition is smeared by 0.1 eV, which limits how well an onset is placed.", "In our tests on five halides of Tl or Pb, HSE06's gap with the coupling was 0.4 to 1.0 eV narrower than the measured one.", "The remaining notes are on the crystal's structure and ground state.", "Without spin–orbit coupling, the gap in r²SCAN of a halide of Tl or Pb is typically about 10% too narrow.", "With spin–orbit coupling a gap in r²SCAN is usually too narrow, so it needn't be nearer the real one than the gap without."], "values": {"refractive_index_at_long_wavelengths": 1.51, "electronic_permittivity": 2.27, "refractive_index_at_589_nm": 1.53, "refractive_index_at_589_nm_by_polarisation": {"across c": 1.54, "along c": 1.5}, "birefringence_at_long_wavelengths": 0.039, "birefringence_at_589_nm": 0.04, "abbe_number": 41, "onset_of_direct_absorption_at_1_per_μm_eV": 5.74, "onset_above_band_gap_eV": 0.28, "onset_of_direct_absorption_at_10_per_μm_eV": 5.74, "direct_absorption_at_589_nm_per_μm": 0, "efficiency_of_an_ideal_solar_cell_0.5_μm_thick_by_direct_absorption_percent": 0.0}, "structure": {"cell": {"a": 5.967, "c": 5.616}, "sites": [["Rb", "1a", 0, 0, 0], ["Pb", "1d", "1/3", "2/3", 0.5], ["Ga", "1f", "2/3", "1/3", 0.5], ["F", "6l", 0.4083, 0.0662, 0.6926]], "relaxed_in": "r²SCAN", "starting_structure": "a calculated one from the Alexandria database"}, "ground_state": {"method": "r²SCAN", "program": "dft", "energy_above_hull_meV_per_atom": 59, "magnetic_order": "none"}, "notes_on_the_results": {"notes": ["Every transition is moved up by 0.95 eV, which without the coupling would make the least direct gap 6.10 eV, as in HSE06. The coupling narrows r²SCAN's least direct gap by 0.36 eV, to 4.78 eV, which the shift makes 5.74 eV. It narrows r²SCAN's band gap by 0.31 eV, and the same change turns the 5.76 eV in HSE06 into 5.45 eV.", "All polarisations reach 1 per μm together, at 5.74 eV.", "Up to 13 eV, the mean ε₂, smoothed by 0.1 eV, has 5 peaks, of which the lowest in energy and the most prominent are 1.8 at 6.0 eV, 3.1 at 7.5 eV, 1.8 at 9.4 eV and 0.96 at 11.4 eV.", "Without the coupling, by the same functional and shift, absorption would reach 1 per μm at 6.10 eV, which is 0.34 eV above its band gap of 5.76 eV; the spread between polarisations would be 0.71 eV; the index at 589 nm would be 1.51; the Abbe number would be 47.2; a film's efficiency would be 0.0%."]}, "run_times": {"this_property": ["HSE06 single point with band energies (9 atoms, 4×4×4 k-mesh, bands at 1 k-point): 16 s on 16 vCPUs (Intel Xeon).", "r²SCAN+SOC single point with band energies (9 atoms, 4×4×4 k-mesh, with a search for the band edges over many further k-points): 7 s on 16 vCPUs (Intel Xeon).", "r²SCAN+SOC single point with independent-particle optics (9 atoms, 150 k-points, 9,600-point k-mesh for the optics, 148 bands): 8.6 min on 16 vCPUs (Intel Xeon).", "r²SCAN single point with independent-particle optics (9 atoms, 150 k-points, 9,600-point k-mesh for the optics, 74 bands): 85 s on 16 vCPUs (Intel Xeon).", "r²SCAN single point with independent-particle optics (9 atoms, 5×5×5 k-mesh, 74 bands, k·p interpolation between the k-points): 38 s on 4 vCPUs (Intel Xeon).", "Together these used 2.8 vCPU-hours."]}}